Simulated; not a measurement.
{"formula": "MgAl2S4", "space_group": "R-3m", "property": "point defect", "of": {"defect": "S on Al's site"}, "method": {"name": "HSE06 supercell at one k-point, with the atoms held where r²SCAN+rVV10 left them after a search in PBEsol, and corrected for its size", "program": "VASP 6.6.1, with our DFT code for the band gap and the permittivities, and pydefect 0.10.1 for the correction", "known_error": "This sort of defect wasn't checked systematically, but donors' levels deeper than 0.1 eV were 0.3 eV from measured ones on average, and anion vacancies' 0.5 eV; it binds localised holes less deeply than our study in r²SCAN, by up to 2 eV in the widest gaps."}, "notes": ["Charges from +3 to −3 were calculated, in a supercell of 49 atoms whose images lie 9.8 Å apart. There, at one mean-value k-point, away from Γ, VASP relaxed 26 defect structures with PBEsol, and then, with r²SCAN+rVV10, the best at each charge that the defect held. A relaxation stops, often at its first step in the second functional, once it is predicted to gain under 4 meV more in the first or 8 meV in the second, and that gain is counted. One that runs out of steps may have up to 50 meV left. The size correction (after Kumagai and Oba) uses a static permittivity of 5.8 to 8.6 by axis.", "VASP then ran HSE06 on six of the defect's structures and on the perfect cell, with the atoms held. Those are the states that were stable in r²SCAN or might become so, and the hybrid hasn't tested any other charge. The valence-band top is the perfect cell's highest level, moved by r²SCAN's step from its k-point to the true top, and the gap of 3.0 eV is HSE06's by our DFT code.", "Only the nearest neighbours are listed, so longer bonds may be left out.", "The remaining notes are on the crystal's structure and ground state.", "The gap in r²SCAN+rVV10 is typically 20 to 30% too narrow, by our tests."], "caution": "Some of these results are doubtful; see the notes after them.", "structure": {"cell": {"a": 3.685, "c": 36.643}, "sites": [["Mg", "3a", 0, 0, 0], ["Al", "6c", 0, 0, 0.2369], ["S", "6c", 0, 0, 0.1224], ["S", "6c", 0, 0, 0.2957]], "relaxed_in": "r²SCAN+rVV10", "starting_structure": "a calculated one from the Materials Project"}, "values": {"host_band_gap_eV": 2.98, "stable_charges": [1, 0, -1, -2, -3], "transition_levels": [{"charges": "+1/0", "above_valence_band_eV": 0.12, "below_conduction_band_eV": 2.86}, {"charges": "0/-1", "above_valence_band_eV": 0.87, "below_conduction_band_eV": 2.11}, {"charges": "-1/-2", "above_valence_band_eV": 2.1, "below_conduction_band_eV": 0.89}, {"charges": "-2/-3", "above_valence_band_eV": 2.11, "below_conduction_band_eV": 0.87}]}, "ground_state": {"method": "r²SCAN+rVV10", "program": "our DFT code", "energy_above_hull_meV_per_atom": 38, "magnetic_order": "none"}, "notes_on_the_results": {"notes": ["As the Fermi level rises through the gap, the defect's charge goes from +1 to 0, then −1, then −2, then −3. (+1/0) lies 0.12 eV above the valence-band top and 2.86 eV below the conduction-band bottom. (0/−1) lies 0.87 eV above the valence-band top and 2.11 eV below the conduction-band bottom. (−1/−2) lies 2.10 eV above the valence-band top and 0.89 eV below the conduction-band bottom. (−2/−3) lies 2.11 eV above the valence-band top and 0.87 eV below the conduction-band bottom.", "Counting from the valence-band top, the study from r²SCAN+rVV10's energies, in the same gap, has (+1/0) unsettled at 0.14 eV; (0/−1) at 1.15 eV; (−1/−2) at 2.13 eV; (−2/−3) at 2.14 eV. That study's energy at a charge of 0 isn't plain r²SCAN's, whose self-interaction tends to spread a carrier. The trapped hole's energy is taken from its orbital, as calculated in the same structure without that carrier.", "At a charge of +1, it has 1 S at 1.89 Å, where Al had 4 S at 2.16 to 2.33 Å (of which 3 S are now 2.54 to 2.62 Å away). At a charge of 0, with one unpaired electron and 74% of the atoms' spin on three S, it has 2 S at 1.96 to 2.21 Å, where Al had 4 S at 2.16 to 2.33 Å (of which 2 S are now 2.94 Å away), and lies 0.3 Å off the site. At a charge of −1, it has 2 S at 2.02 to 2.50 Å, where Al had 4 S at 2.16 to 2.33 Å (of which 2 S are now 2.55 to 3.35 Å away), and lies 0.7 Å off the site. At a charge of −2, with one unpaired electron and 54% of the atoms' spin on one S, it has 1 S at 2.01 Å, where Al had 4 S at 2.16 to 2.33 Å (of which 3 S are now 2.87 to 3.46 Å away), and lies 0.8 Å off the site. At a charge of −3, it has 1 S at 2.14 Å and 2 Al at 2.44 Å, where Al had 4 S at 2.16 to 2.33 Å (of which 3 S are now 2.66 to 3.43 Å away), and lies 1.1 Å off the site, and one S atom has moved 0.9 Å away from the defect's site.", "At a charge of +1, HSE06 leaves a force of 0.9 eV/Å, net of any in the perfect cell, on an atom, so that state might gain up to some tenths of an eV by relaxing. With self-interaction taken out, the study in r²SCAN traps a hole 1.15 eV from the valence-band top, at a charge of 0. Methods can differ by half an eV or more on such a carrier, even on one structure.", "The charge −2 is stable by only 0.01 eV, which is within this method's error, so it may not be stable at all. HSE06 often makes so wide a gap too narrow, by a few tenths of an eV or, in the widest, by over 2 eV, so levels may lie further from one edge or both than is given, and one just inside the true gap may be missed.", "The remaining notes are on the crystal's structure and ground state.", "The crystal lies 38 meV per atom above another structure of this formula, a measured one (COD 1536643) in space group Pnma."]}, "run_times": {"this_property": ["Our DFT code, r²SCAN single point, 2 runs (7 atoms): 4 s (100 k-points) and 5 s (256 k-points) on 4 vCPUs (AMD EPYC).", "Our DFT code, r²SCAN single point with band energies, 2 runs (7 atoms, 100 k-points): 4 s (bands at 19 k-points) and 5 s (bands at 59 k-points) on 4 vCPUs (AMD EPYC).", "Our DFT code, HSE06 single point with band energies (7 atoms, 100 k-points, bands at 2 k-points): 28 s on 16 vCPUs (AMD EPYC).", "Our DFT code, r²SCAN single point with band energies (7 atoms, 128 k-points, bands at 4 k-points): 8 s on 4 vCPUs (AMD EPYC).", "Our DFT code, r²SCAN DFPT Γ-point phonons, permittivity and Born charges with their ground state (7 atoms, 121 k-points, further k-points of its own for the field's response): 15 s on 16 vCPUs (AMD EPYC).", "pydefect, finite-size charge corrections, 39 runs: 2 to 4 s each on 4 vCPUs (AMD EPYC), summing to 89 s.", "Its runs, timed or not, include those on the perfect crystal, and the semilocal search for the defect's structures."]}}